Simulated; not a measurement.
{"formula": "Cd4BeS5", "space_group": "I-4", "property": "point defect", "of": {"defect": "N on S's site", "site": ["S", "8g", 0.0837, 0.8217, 0.786]}, "method": {"name": "HSE06 supercell at one k-point, with the atoms held where r²SCAN left them after a search in PBEsol, and corrected for its size", "program": "VASP 6.6.1, with our DFT code for the band gap and the permittivities, and pydefect 0.10.1 for the correction"}, "notes": ["VASP then ran HSE06 on six of the defect's structures and on the perfect cell, with the atoms held. Those are the states that were stable in r²SCAN or might become so, and the hybrid hasn't tested any other charge. The valence-band top is the perfect cell's highest level, moved by r²SCAN's step from its k-point to the true top, and the gap of 2.6 eV is HSE06's by our DFT code.", "Only the nearest neighbours are listed, so longer bonds may be left out.", "The remaining notes are on the crystal's structure and ground state.", "The gap in r²SCAN is typically 20 to 30% too narrow, by our tests."], "caution": "Some of these results are doubtful; see the notes after them.", "structure": {"cell": {"a": 8.922, "c": 5.691}, "sites": [["Cd", "8g", 0.1045, 0.2902, 0.4999], ["Be", "2a", 0, 0, 0], ["S", "2c", 0, 0.5, 0.25], ["S", "8g", 0.0837, 0.8217, 0.786]], "relaxed_in": "r²SCAN", "starting_structure": "a calculated one, made by putting other elements into a structure from the Materials Project or the Crystallography Open Database and relaxing it with the learned potential PET-OMat"}, "values": {"host_band_gap_eV": 2.6, "transition_levels": [{"charges": "+2/+1", "above_valence_band_eV": 0.49, "below_conduction_band_eV": 2.11}, {"charges": "+1/-1", "above_valence_band_eV": 0.84, "below_conduction_band_eV": 1.76}]}, "ground_state": {"method": "r²SCAN", "program": "our DFT code", "energy_above_hull_meV_per_atom": 25, "magnetic_order": "none"}, "notes_on_the_results": {"notes": ["Charges from +3 to −1 were calculated, in a supercell of 50 atoms whose images lie 10.6 Å apart. There, at one mean-value k-point, away from Γ, VASP relaxed 19 defect structures with PBEsol, and then, with r²SCAN, the best at each charge that the defect held. A relaxation stops, often at its first step in the second functional, once it is predicted to gain under 4 meV more in the first or 8 meV in the second, and that gain is counted. One that runs out of steps may have up to 50 meV left. The size correction (after Kumagai and Oba) uses a static permittivity of 9.1. Of two sites it is on the one that is lowest at a charge of −1, by 0.38 eV in PBEsol. Its other charges were started only there, and on another site its levels may differ.", "As the Fermi level rises through the gap, the defect's charge goes from +2 to +1, then −1. (+2/+1) lies 0.49 eV above the valence-band top and 2.11 eV below the conduction-band bottom. (+1/−1) lies 0.84 eV above the valence-band top and 1.76 eV below the conduction-band bottom. It takes more than one electron at once (negative U), and there the charge 0 lies 0.24 eV higher.", "Counting from the valence-band top, the study from r²SCAN's energies, in the same gap, has (+2/+1) at 0.43 eV; (+1/−1) at 0.68 eV.", "At a charge of −1, it has 1 Be at 1.63 Å and 3 Cd at 2.20 Å, where S had 1 Be at 2.14 Å and 3 Cd at 2.55 Å. At a charge of +1, it has 1 Be at 1.67 Å, 1 S at 1.79 Å and 2 Cd at 2.29 Å, where S had 1 Be at 2.14 Å and 3 Cd at 2.55 Å (of which 1 Cd is now 4.06 Å away), and lies 0.9 Å off the site, and one S atom has moved 0.9 Å towards the defect's site. At a charge of +2, with one unpaired electron and 67% of the atoms' spin on one N, it has 1 Be at 1.65 Å, 1 S at 1.67 Å and 1 Cd at 2.30 Å, where S had 1 Be at 2.14 Å and 3 Cd at 2.55 Å (of which 2 Cd are now 3.71 to 4.29 Å away), and lies 1.3 Å off the site, and one S atom has moved 0.7 Å towards the defect's site.", "At a charge of +3, HSE06 leaves a force of 1.1 eV/Å, net of any in the perfect cell, on an atom of a localised state that misses being stable by 0.38 eV, so that state might gain up to some tenths of an eV by relaxing.", "HSE06 often makes so wide a gap too narrow, by a few tenths of an eV or, in the widest, by over 2 eV, so levels may lie further from one edge or both than is given, and one just inside the true gap may be missed."], "on_the_method": {"known_error": "Only two deep acceptors' levels were checked, which were 0.06 and 0.13 eV deeper than measured."}}, "run_times": {"this_property": ["Our DFT code, r²SCAN single point (10 atoms, 45 k-points): 7 s on 4 vCPUs (Intel Xeon 6975P-C).", "Our DFT code, HSE06 single point (10 atoms, 45 k-points): 35 s on 16 vCPUs (AMD EPYC).", "Our DFT code, r²SCAN single point with band energies (10 atoms, 5×5×5 k-mesh, bands at 4 k-points): 13 s on 4 vCPUs (AMD EPYC).", "Our DFT code, r²SCAN DFPT Γ-point phonons, permittivity and Born charges with their ground state (10 atoms, 81 k-points, further k-points of its own for the field's response): 49 s on 16 vCPUs (AMD EPYC).", "pydefect, finite-size charge corrections, 31 runs: 2 to 4 s each on 4 vCPUs (AMD EPYC), summing to 87 s.", "Its runs, timed or not, include those on the perfect crystal, and the semilocal search for the defect's structures."]}}